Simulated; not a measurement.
{"formula": "Na4MgF6", "space_group": "R-3c", "property": "refractive index and optical absorption", "method": {"name": "r²SCAN by independent particles, moved to HSE06's gap, without excitons, local fields, phonons or spin–orbit coupling", "program": "dft", "known_error": "In our tests on 54 crystals with direct gaps over 1.2 eV, it missed the refractive index measured below the gap by 3% on average, while Abbe numbers were about a quarter too high, and absorption near the edge was often only half the measured."}, "notes": ["The onsets rest on HSE06's gap, which is too narrow in such halides, and leave out excitons, which lower a real edge and so take back part of that error. In our tests on five, that gap lay from 1.5 eV under the measured edge of absorption to 0.3 above it.", "The remaining notes are on the crystal's structure and ground state.", "The gap of a halide in r²SCAN is typically 25 to 35% too narrow, by our tests."], "structure": {"cell": {"a": 9.135, "c": 11.014}, "sites": [["Na", "6a", 0, 0, 0.25], ["Na", "18e", 0.3545, 0, 0.25], ["Mg", "6b", 0, 0, 0], ["F", "36f", 0.0329, 0.1887, 0.3958]], "relaxed_in": "r²SCAN", "starting_structure": "a calculated one from the Alexandria database"}, "values": {"refractive_index_at_long_wavelengths": 1.33, "electronic_permittivity": 1.78, "refractive_index_at_589_nm": 1.34, "birefringence_at_long_wavelengths": 0.002, "birefringence_at_589_nm": 0.002, "abbe_number": 110, "onset_of_direct_absorption_at_1_per_μm_eV": 8.62, "onset_above_band_gap_eV": 0.12, "onset_of_direct_absorption_at_10_per_μm_eV": 9.05, "direct_absorption_at_589_nm_per_μm": 0, "efficiency_of_an_ideal_solar_cell_0.5_μm_thick_by_direct_absorption_percent": 0.0}, "ground_state": {"method": "r²SCAN", "program": "dft", "energy_above_hull_meV_per_atom": 52, "magnetic_order": "none"}, "notes_on_the_results": {"notes": ["Every transition is moved up by 1.35 eV, which makes the least direct gap 8.62 eV, as in HSE06. The band gap in HSE06 is 8.50 eV, and without phonons nothing is absorbed between the two.", "The transition across r²SCAN's least direct gap, at Γ, is allowed: its Kane energy 2|p|²/m is 4.83 eV, as a mean over polarisations (6.3 across c and 1.9 along c). That is summed over the 5 transitions within about 0.03 eV of the lowest.", "The polarisations' onsets lie close together: their spread, from where one reaches 1 per μm to where all do, is 0.07 eV.", "Up to 16 eV, the mean ε₂, smoothed by 0.1 eV, has a peak of 0.99 at 15.5 eV."]}, "run_times": {"this_property": ["HSE06 single point with band energies (22 atoms, 3×3×3 k-mesh, bands at 4 k-points): 20 s on 16 vCPUs (Intel Xeon 6975P-C).", "r²SCAN single point with independent-particle optics (22 atoms, 54 k-points, 156 bands, k·p interpolation between the k-points): 81 s on 4 vCPUs (Intel Xeon).", "r²SCAN single point with independent-particle optics (22 atoms, 54 k-points, 1 k-point for the optics, 46 empty bands): 22 s on 4 vCPUs (Intel Xeon).", "Together these used 12 vCPU-minutes."]}}